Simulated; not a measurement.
{"formula": "Ga7AlAs8", "space_group": "F-43m", "property": "barrier to an ion's migration", "of": {"ion": "Al", "charge": 3, "mechanism": "interstitial", "path": "the easiest"}, "method": {"name": "HSE06 in a supercell, on paths from nudged elastic bands in the learned potential PET-MAD", "program": "The DFT code, with UPET 0.3.1 and ASE 3.30 for the paths", "known_error": "In our tests on 21 barriers of charged defects in insulators, nearly all of them vacancies, HSE06 missed the measured one by 0.16 eV on average and was too low in 17, where r²SCAN missed by 0.13 eV; none of those had a charge of over 2, for which supercells err more."}, "notes": ["The barrier is the least energy, above the lowest form of one isolated interstitial, at which the hops that were found join into an endless path. The energy to make the interstitial, its binding to other defects, and zero-point motion are left out.", "The supercell has 64 atoms and repeats every 11.3 Å, with the crystal's lattice held. The interstitial is made by adding Al³⁺, against a uniform background charge, so no polaron goes with it. A real interstitial may take a lower charge than that. The lattice is r²SCAN's, and HSE06's own could give another barrier. The potential has no notion of charge, so its own energies may be those of another charge.", "The potential's own values, the hops' lengths and the size corrections come from structures that the learned potential PET-MAD relaxed and DFT didn't. The potential was trained on r²SCAN, and has no notion of charge.", "Each energy has its own size correction, for the strain between the defect and its periodic copies, which the potential finds in a cell of 256 atoms.", "HSE06 samples the supercell's whole zone with one special k-point.", "The search follows a limited number of forms and hops, and can miss a lower path.", "Fixed settings of the search for hops, unless a run says otherwise: BFGS relaxes the defect's forms to 0.015 eV/Å or for 150 steps, whichever comes first. A band starts with 5 to 9 images between its ends, and has springs of 1 eV/Å² and the improved tangent. FIRE moves it to 0.3 eV/Å or for 25 steps, and then, with its top image climbing and looser limits for the others, to 0.04 eV/Å or for 80 steps. A band that passes a resting place is split there. A top image that hasn't settled is then moved on its own, by BFGS. A hop is given up if its ends relax to other places, if over 0.12 eV/Å is left on its top image, or if an atom jumps over 2.2 Å between images. In a larger cell BFGS relaxes each form and saddle to 0.01 eV/Å or for 110 steps, with a saddle kept from moving along its band. Any band still running 120 minutes into the search is stopped, and so is any relaxation at 180 minutes.", "Fixed settings of DFT's correction of a hop: it takes up to 10 quasi-Newton steps, which start from the potential's force constants and move no atom over 0.2 Å. They end once the next is predicted to change the energy by under 0.02 eV, or 0.06 after the last that is allowed, and that change is added. A saddle whose first forces reach 0.15 eV/Å (rms) is also tested by a step off it, if any step is left. HSE06 takes its own such steps after the semilocal functional's, from that one's geometry and force constants wherever it has settled the cell."], "structure": {"cell": {"a": 11.337}, "sites": [["Ga", "4a", 0, 0, 0], ["Ga", "24g", 0.0002, 0.25, 0.25], ["Al", "4b", 0.5, 0.5, 0.5], ["As", "16e", 0.3751, 0.3751, 0.3751], ["As", "16e", 0.875, 0.875, 0.875]], "relaxed_in": "r²SCAN", "starting_structure": "an ordered model of a disordered alloy, made by putting other elements into a structure from the Materials Project or the Crystallography Open Database and relaxing it with the learned potential PET-OMat"}, "values": {"barrier_eV": 0.99, "path_crosses_the_crystal": "in all three directions", "hops_calculated_in_DFT": [{"between": "form A and form D", "length_Å": 2.3, "direction": "along ⟨111⟩", "saddle_above_the_lowest_form_eV": 0.94}, {"between": "form B and form D", "length_Å": 2.51, "direction": "along ⟨111⟩", "saddle_above_the_lowest_form_eV": 0.99}], "energy_above_the_lowest_form_eV": {"form B": 0.0, "form A": 0.0}, "neighbours_of_the_moving_ion": {"at_the_limiting_saddle": "3 As at 2.43 to 2.46 Å, 2 Ga at 2.63 Å and 1 Al at 2.66 Å", "nearest_other_atom_there": "Ga at 3.37 Å", "nearest_As_there_had_they_not_moved": "2.37 to 2.44 Å"}, "size_correction_in_the_barrier_eV": 0.01, "by_the_learned_potential_alone": {"barrier_eV": 0.95, "energies_along_the_limiting_hop_without_size_correction_eV": [0.02, 0.26, 0.75, 0.93, 0.74, 0.39, 0.28], "limiting_hop_bows_by_Å": 0.0}}, "ground_state": {"method": "r²SCAN", "program": "dft", "energy_above_hull_meV_per_atom": 1, "magnetic_order": "none"}, "notes_on_the_results": {"notes": ["As the potential relaxes it, without DFT, the interstitial can rest in several forms. Form A is at (0.25, 0.25, 0.75), with 4 As at 2.49 Å and 6 Ga at 2.96 Å. Form B, which is 0.03 eV higher, is at (0.00, 0.00, 0.25), with 4 As at 2.49 Å, 1 Al at 2.94 Å and 5 Ga at 2.96 Å. Form C, which is 0.18 eV higher, is at (0.25, 0.75, 0.75), with 4 As at 2.48 Å and 6 Ga at 2.98 Å. Form D, which is 0.36 eV higher, is at (0.13, 0.13, 0.63), with 3 Ga at 2.61 Å, 1 Al at 2.66 Å and 6 As at 2.76 to 2.96 Å.", "For comparison, r²SCAN by the DFT code puts the limiting saddle 0.96 eV above the same form of the interstitial, with the same correction for the cell's size, where HSE06 has 0.99.", "On the interstitial as r²SCAN had relaxed it, HSE06 found forces of 0.04 eV/Å (rms), so small that the gain from relaxing was only estimated. On the saddle as r²SCAN had relaxed it, HSE06 found forces of 0.06 eV/Å (rms), and took 1 step, which moved atoms by up to 0.06 Å.", "In the supercell the potential has 0.93 eV for the saddle that limits its own easiest path, and on the same structures, with no atom moved, a second potential, PET-OMat, has 0.90 eV.", "The remaining notes are on the crystal's structure and ground state.", "At its size, the gap in r²SCAN is typically 20 to 40% too narrow, by our tests, and can be under half the real one."]}, "run_times": {"this_property": ["HSE06 single point, 7 runs: from 12 s (16 atoms, 16 k-points) to 1.8 min (65 atoms, 1 k-point, charged cell) on 16 vCPUs (AMD EPYC), summing to 8.7 min.", "r²SCAN single point, 11 runs: from 7 s (16 atoms, 16 k-points) to 38 s (65 atoms, 1 k-point, charged cell) on 4 vCPUs (AMD EPYC), summing to 5.8 min.", "The learned potential PET-MAD, relaxations and nudged elastic bands for an interstitial's hops (65 atoms, at least 2 paths, minima and saddles relaxed again with 257 atoms): 1.9 min on 16 vCPUs (AMD EPYC).", "The learned potential PET-MAD, finite-difference Hessian to precondition DFT's steps, 4 runs (65 atoms): 45 to 68 s each on 4 vCPUs, summing to 3.7 min.", "Together these used 3.5 vCPU-hours."]}}